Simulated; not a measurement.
{"material": "amorphous SiO₂/largely crystalline HfO₂ with an oxide layer of 75% Al and 25% Sn", "family": "dipole layers between amorphous silica and largely crystalline hafnia", "design": {"dopant": "Sn", "codopant": "Al", "share": 75}, "added_cations_1e14_per_cm2": {"Al": 5.44, "Sn": 1.81}, "method": "Learned potentials made this structure. NEP89 quenched the two films, and PET-MAD relaxed them, and then, with every mass set to 25 u, melted the middle of the stack at 5000 K, held it at 3200 K for 4.5 ps, cooled it to 1400 K in 9 ps and then to 100 K, and relaxed it. r²SCAN at 500 eV (PAW, Γ point, dipole correction) then relaxed it for up to 12 steps, towards 0.12 eV/Å. Atoms tagged 0 stayed where the potentials put them, and those tagged 2 moved as one body. The undoped stacks' and crystalline oxides' values were calculated beforehand in the DFT code, with the same PAW files. A threshold shift is the vacuum step of a blank, which is the same stack with a layer of HfO₂, less this stack's.", "check_against_measurements": "This method missed its check: for six elements, differences between mean shifts were 0.32 V off, where 0.25 was allowed and predicting no change gives 0.44. That supports a large change's direction, and not its size. The other quantities are unchecked. Measured with Al alone, in other stacks: +40 mV for each 10¹⁴/cm² (Suarez-Segovia et al., IEEE Electron Device Letters), and +0.12 V for 0.56 nm of its oxide (Zheng et al., IEEE Transactions on Electron Devices, 2022). No measured shift was compared for Sn.", "limits": "There is no silicon channel, gate metal or fixed charge, and the layer was put at the interface by hand. The potentials have no explicit long-range electrostatics. PET-MAD's energies favour large dipoles more than r²SCAN's do, so it probably exaggerates differences between layers. The slab's free faces can set its gap. The melt's height is fixed by an assumed volume for each oxide, which the added thickness mostly repeats.", "note": "This is one small glass. Its step scatters from glass to glass by 0.6 to 1.2 V, depending on the layer, so only the mean of many is a prediction. A state's shares are as the DFT code divides it among the atoms, and another division would give other shares.", "zero_of_the_shifts": "The blank only adds HfO₂ to HfO₂, which should shift nothing, yet its vacuum step lies 0.26 ± 0.05 V from that of the stack with no layer, for an unknown cause. So the zero of these shifts is unsure by about that much, and those from the blank were mostly more negative than the measured ones. This layer's mean shift is negative from the blank and positive from the stack with no layer, so the calculation doesn't show which way it moves a threshold.", "threshold_shift_of_all_cells_V": {"mean": -0.05, "standard_error": 0.076, "cells": 117, "mean_from_the_stack_with_no_layer": 0.253}, "r2SCAN": {"vacuum_step_hafnia_less_silica_eV": -1.776, "slab_gap_eV": 4.002, "highest_filled_state_shares": {"O": 0.94, "Si": 0.0, "Hf": 0.05, "Sn": 0.0, "Al": 0.0}, "lowest_empty_state_shares": {"O": 0.58, "Si": 0.01, "Hf": 0.1, "Sn": 0.28, "Al": 0.02}, "threshold_shift_V": 0.354, "largest_force_left_eV_per_angstrom": 0.108, "dopants": {"Al": {"effective_coordination_number": 4.13, "oxygen_bond_angstrom": 1.791, "share_of_its_oxygens_on_Si": 0.52, "share_of_its_oxygens_on_Hf": 0.43}, "Sn": {"effective_coordination_number": 4.43, "oxygen_bond_angstrom": 1.989, "share_of_its_oxygens_on_Si": 0.11, "share_of_its_oxygens_on_Hf": 0.67}}, "Si_O_Si_bridges": 40, "oxygens_on_one_Si": 16, "O_O_bonds": 0}, "structure_from_the_learned_potentials": {"cell_angstrom": [10.5, 10.5, 29.0], "elements": "O O Si O O O O O O Si Si O Si Si Si O O O Si O O O Si O O O Si Si O O Si O O O Si O Si O O Si O O O O O Si O Si O Si Si O O Si Si Si O O O O O Si O O O O Si Si O O O O Hf Hf O Hf O O Hf O Hf O O Hf Hf O Hf O Hf O O O O O O Hf O O O O O Hf O Hf O O Hf Hf O O Hf O O O O O O O O O Hf O O O O Hf O O Hf Hf Hf O O Hf O Hf Hf O O O O O Hf O Sn O O O O O O Al Al Al O O O Al Al O O Al O Sn O", "tags": "100001000111110101000100000111101001000111011101100111001001000100101010111212121111222121222211111122111121212122212122121122121111222222221122111111111111111111111", "positions_angstrom": [[5.458, 4.476, 10.303], [2.27, 1.735, 8.527], [4.449, 5.534, 6.329], [8.019, 7.15, 5.337], [8.524, 3.012, 6.561], [1.217, 7.565, 10.629], [5.318, 6.712, 5.588], [0.569, 9.319, 8.777], [6.514, 10.289, 7.827], [2.868, 0.778, 9.688], [2.639, 5.483, 12.522], [5.944, 8.561, 9.98], [10.086, 2.204, 12.672], [4.147, 9.546, 16.316], [6.81, 8.898, 8.644], [10.201, 5.381, 10.512], [5.598, 1.404, 5.964], [8.334, 9.057, 9.241], [6.651, 0.181, 6.229], [6.735, 7.722, 7.535], [9.37, 0.597, 7.98], [3.662, 8.033, 16.497], [8.494, 4.187, 7.674], [1.124, 5.967, 8.452], [9.398, 8.479, 7.028], [2.342, 7.92, 7.306], [1.857, 1.486, 6.939], [9.586, 3.897, 10.32], [4.156, 1.441, 10.376], [2.314, 4.178, 13.418], [6.573, 4.039, 11.419], [7.057, 4.287, 8.374], [4.19, 5.919, 12.764], [2.818, 5.676, 6.235], [5.484, 4.293, 8.719], [1.003, 1.345, 13.274], [4.62, 2.615, 6.462], [8.17, 0.663, 5.792], [8.886, 5.684, 7.258], [6.386, 9.144, 11.45], [3.011, 10.368, 15.423], [5.442, 8.771, 12.768], [1.88, 10.378, 6.707], [6.281, 0.251, 11.298], [10.453, 2.864, 11.225], [1.12, 6.057, 10.088], [4.791, 5.529, 7.925], [1.398, 0.067, 12.341], [4.287, 0.922, 12.95], [1.972, 9.331, 7.941], [1.638, 6.504, 6.986], [8.061, 3.848, 10.854], [9.042, 1.031, 12.422], [5.477, 5.49, 13.657], [9.27, 1.555, 6.657], [6.573, 7.714, 5.915], [1.749, 6.681, 13.188], [0.367, 1.914, 6.38], [4.869, 4.063, 5.73], [5.958, 2.682, 12.006], [4.868, 2.918, 8.063], [9.285, 6.987, 6.375], [3.149, 9.836, 8.933], [6.643, 5.128, 12.594], [9.59, 3.572, 8.702], [6.321, 9.27, 5.442], [5.15, 1.345, 11.672], [9.541, 9.507, 8.284], [1.748, 0.537, 10.862], [3.066, 2.214, 6.142], [2.306, 5.264, 10.93], [0.346, 6.641, 5.984], [5.037, 4.552, 19.533], [8.212, 4.708, 19.569], [5.203, 9.518, 15.047], [3.138, 0.732, 22.126], [6.626, 0.534, 19.904], [8.387, 9.823, 21.647], [7.101, 6.095, 16.52], [6.636, 7.418, 23.66], [6.642, 1.952, 18.37], [6.644, 3.338, 19.881], [10.107, 5.613, 20.064], [4.628, 3.473, 16.426], [10.137, 5.979, 22.137], [3.133, 4.605, 23.611], [8.391, 3.315, 23.234], [7.342, 8.123, 16.097], [4.889, 8.566, 23.231], [6.818, 8.543, 19.324], [1.389, 7.095, 21.845], [4.886, 1.85, 21.84], [4.888, 7.098, 21.842], [3.135, 9.856, 23.594], [2.518, 9.42, 12.812], [8.394, 9.625, 19.468], [0.154, 9.417, 12.437], [7.996, 4.661, 15.676], [9.37, 8.762, 17.736], [10.365, 2.496, 16.279], [10.136, 7.418, 23.66], [3.138, 5.978, 22.137], [3.129, 0.052, 19.978], [10.153, 1.997, 18.278], [4.614, 2.903, 18.464], [10.112, 0.612, 19.895], [6.636, 5.982, 22.134], [5.018, 9.444, 19.525], [10.141, 2.165, 23.654], [3.102, 5.313, 19.85], [8.388, 8.569, 23.232], [1.559, 8.285, 18.307], [8.392, 4.574, 21.654], [1.392, 1.849, 21.835], [1.383, 9.821, 21.647], [0.173, 5.169, 15.635], [6.64, 9.861, 23.603], [4.139, 7.732, 19.253], [4.893, 9.822, 21.648], [10.142, 4.607, 23.612], [1.319, 9.884, 19.477], [3.137, 2.162, 23.66], [6.61, 5.82, 20.049], [10.1, 8.47, 20.046], [4.883, 4.571, 21.655], [4.887, 3.314, 23.236], [8.229, 0.511, 17.729], [6.638, 4.608, 23.605], [10.256, 7.139, 18.562], [2.998, 6.838, 17.936], [1.337, 1.021, 15.784], [0.739, 3.232, 19.203], [8.386, 7.098, 21.843], [10.139, 0.73, 22.127], [6.637, 2.168, 23.656], [1.388, 8.565, 23.232], [6.637, 0.732, 22.129], [3.14, 7.415, 23.663], [10.137, 9.859, 23.602], [8.389, 1.849, 21.841], [1.234, 5.808, 18.234], [1.177, 0.62, 17.743], [1.39, 3.314, 23.233], [1.388, 4.57, 21.652], [8.654, 9.706, 16.152], [4.786, 10.207, 17.639], [7.876, 8.734, 11.869], [6.108, 6.708, 14.562], [2.712, 2.701, 15.865], [5.127, 4.332, 14.704], [7.923, 9.624, 14.241], [9.512, 3.88, 15.364], [1.331, 4.762, 19.732], [6.509, 8.457, 14.446], [8.506, 6.092, 18.033], [9.689, 3.264, 13.762], [6.125, 2.217, 16.488], [4.129, 9.856, 13.614], [8.875, 9.858, 12.736], [3.263, 5.248, 16.572], [5.649, 5.153, 17.569], [1.341, 8.041, 12.265], [10.37, 10.272, 15.357], [1.932, 4.504, 15.323], [8.451, 3.092, 18.32]]}, "structure_after_r2SCAN": {"cell_angstrom": [10.5, 10.5, 29.0], "elements": "O O Si O O O O O O Si Si O Si Si Si O O O Si O O O Si O O O Si Si O O Si O O O Si O Si O O Si O O O O O Si O Si O Si Si O O Si Si Si O O O O O Si O O O O Si Si O O O O Hf Hf O Hf O O Hf O Hf O O Hf Hf O Hf O Hf O O O O O O Hf O O O O O Hf O Hf O O Hf Hf O O Hf O O O O O O O O O Hf O O O O Hf O O Hf Hf Hf O O Hf O Hf Hf O O O O O Hf O Sn O O O O O O Al Al Al O O O Al Al O O Al O Sn O", "tags": "100001000111110101000100000111101001000111011101100111001001000100101010111212121111222121222211111122111121212122212122121122121111222222221122111111111111111111111", "positions_angstrom": [[5.431, 4.431, 10.306], [2.27, 1.735, 8.527], [4.449, 5.534, 6.329], [8.019, 7.15, 5.337], [8.524, 3.012, 6.561], [1.183, 7.517, 10.623], [5.318, 6.712, 5.588], [0.569, 9.319, 8.777], [6.514, 10.289, 7.827], [2.837, 0.765, 9.693], [2.514, 5.367, 12.489], [5.918, 8.511, 9.946], [9.975, 2.094, 12.626], [3.88, 9.378, 16.26], [6.81, 8.898, 8.644], [10.157, 5.347, 10.518], [5.598, 1.404, 5.964], [8.33, 9.062, 9.245], [6.651, 0.181, 6.229], [6.735, 7.722, 7.535], [9.37, 0.597, 7.98], [3.345, 7.883, 16.435], [8.494, 4.187, 7.674], [1.124, 5.967, 8.452], [9.398, 8.479, 7.028], [2.342, 7.92, 7.306], [1.857, 1.486, 6.939], [9.543, 3.863, 10.321], [4.119, 1.408, 10.399], [2.145, 4.054, 13.353], [6.53, 3.969, 11.421], [7.057, 4.287, 8.374], [4.067, 5.774, 12.72], [2.818, 5.676, 6.235], [5.484, 4.293, 8.719], [0.882, 1.242, 13.252], [4.62, 2.615, 6.462], [8.17, 0.663, 5.792], [8.886, 5.684, 7.258], [6.344, 9.053, 11.427], [2.776, 10.266, 15.426], [5.361, 8.653, 12.71], [1.88, 10.378, 6.707], [6.23, 0.161, 11.308], [10.379, 2.789, 11.208], [1.074, 6.017, 10.074], [4.791, 5.529, 7.925], [1.299, -0.016, 12.299], [4.249, 0.824, 12.952], [1.972, 9.331, 7.941], [1.638, 6.504, 6.986], [8.022, 3.813, 10.861], [8.944, 0.912, 12.363], [5.329, 5.344, 13.632], [9.27, 1.555, 6.657], [6.573, 7.714, 5.915], [1.634, 6.571, 13.17], [0.367, 1.914, 6.38], [4.869, 4.063, 5.73], [5.937, 2.598, 12.001], [4.868, 2.918, 8.063], [9.285, 6.987, 6.375], [3.149, 9.836, 8.933], [6.551, 5.034, 12.62], [9.59, 3.572, 8.702], [6.321, 9.27, 5.442], [5.115, 1.27, 11.68], [9.541, 9.507, 8.284], [1.697, 0.494, 10.848], [3.066, 2.214, 6.142], [2.235, 5.18, 10.89], [0.346, 6.641, 5.984], [4.751, 4.382, 19.467], [7.918, 4.531, 19.509], [4.958, 9.312, 15.005], [2.843, 0.528, 22.064], [6.338, 0.346, 19.847], [8.092, 9.62, 21.586], [6.859, 5.928, 16.456], [6.341, 7.215, 23.599], [6.353, 1.768, 18.317], [6.346, 3.159, 19.821], [9.826, 5.419, 20.003], [4.387, 3.296, 16.359], [9.842, 5.776, 22.076], [2.838, 4.402, 23.549], [8.096, 3.111, 23.172], [7.157, 7.971, 16.049], [4.594, 8.363, 23.17], [6.549, 8.355, 19.28], [1.094, 6.892, 21.783], [4.591, 1.646, 21.779], [4.593, 6.894, 21.781], [2.84, 9.652, 23.532], [2.429, 9.338, 12.771], [8.118, 9.44, 19.418], [0.07, 9.326, 12.423], [7.779, 4.507, 15.623], [9.159, 8.631, 17.694], [10.11, 2.348, 16.242], [9.841, 7.214, 23.598], [2.842, 5.775, 22.076], [2.84, -0.157, 19.909], [9.868, 1.823, 18.229], [4.331, 2.74, 18.386], [9.814, 0.428, 19.84], [6.342, 5.778, 22.073], [4.744, 9.233, 19.469], [9.846, 1.961, 23.592], [2.806, 5.129, 19.792], [8.092, 8.366, 23.17], [1.29, 8.097, 18.28], [8.097, 4.37, 21.593], [1.096, 1.646, 21.774], [1.088, 9.617, 21.585], [-0.051, 5.036, 15.556], [6.345, 9.658, 23.542], [3.904, 7.51, 19.17], [4.598, 9.618, 21.586], [9.847, 4.404, 23.55], [1.027, 9.704, 19.414], [2.842, 1.958, 23.599], [6.322, 5.637, 19.992], [9.799, 8.262, 20.011], [4.588, 4.368, 21.593], [4.592, 3.111, 23.174], [7.955, 0.346, 17.677], [6.343, 4.404, 23.544], [9.98, 6.957, 18.512], [2.712, 6.666, 17.871], [1.1, 0.874, 15.75], [0.474, 3.037, 19.146], [8.091, 6.894, 21.781], [9.844, 0.526, 22.066], [6.342, 1.964, 23.595], [1.093, 8.361, 23.17], [6.342, 0.529, 22.067], [2.845, 7.212, 23.602], [9.842, 9.656, 23.541], [8.094, 1.645, 21.779], [0.952, 5.615, 18.171], [0.888, 0.439, 17.689], [1.095, 3.11, 23.172], [1.093, 4.366, 21.59], [8.438, 9.57, 16.113], [4.546, 10.008, 17.588], [7.826, 8.625, 11.849], [5.888, 6.581, 14.547], [2.451, 2.56, 15.789], [4.948, 4.184, 14.664], [7.716, 9.528, 14.208], [9.295, 3.734, 15.317], [1.04, 4.576, 19.672], [6.332, 8.319, 14.416], [8.231, 5.926, 17.985], [9.542, 3.138, 13.716], [5.867, 2.032, 16.426], [4.048, 9.729, 13.513], [8.78, 9.756, 12.759], [3.024, 5.095, 16.507], [5.42, 4.959, 17.506], [1.26, 7.957, 12.266], [10.133, 10.129, 15.264], [1.702, 4.366, 15.24], [8.171, 2.909, 18.288]]}, "run_times": ["melt and quench of 2 cells with the learned potential PET-MAD, 64 runs (165 atoms): 2,051 to 6,573 s each on 4 vCPUs (AMD EPYC, Intel Xeon).", "r²SCAN relaxation, 127 runs (165 atoms): 98 to 1,062 s each on 16 vCPUs (AMD EPYC, Intel Xeon).", "HSE06 single point, 3 runs (165 atoms): 389 to 684 s each on 16 vCPUs (AMD EPYC)."]}